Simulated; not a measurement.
{"material": "PdGe on AlGaN₂(000-1)", "family": "contacts to nitride semiconductors", "design": {"semiconductor": "AlGaN2", "face": "(000-1)", "contact": "PdGe"}, "name": "PdGe on AlGaN₂(000-1)", "semiconductor": "AlGaN2", "semiconductor_face": "(000-1)", "contact": "PdGe", "contact_structure": "MnP type", "contact_space_group": "Pnma", "spin": "none, so any magnetic order is left out", "terminating_element": null, "segregated_element": null, "method": "Periodic cells of alternating semiconductor and contact, each with two interfaces and its own orientation of the contact, which takes the strain. The learned potential PET-MAD chose each cell's endings and arrangement. Our DFT code then relaxed all but the semiconductor's middle in r²SCAN (PAW, 480 eV). A barrier joins r²SCAN's Fermi level to the bulk's HSE06 band edges through the electrostatic potential in that middle, with spin–orbit coupling in the valence edge. It is the named face's, and the interface energy is the mean of that face's and the opposite one's. The interface energy is against the bulk semiconductor and the strained contact, whose strain energy is the learned potential's, at the chemical potentials given, which are in the middle of any range that is left free, and against the pure element for any added atoms. That with no reservoir has each cell at the potentials that favour it least, of those that the two crystals allow with the difference between the two mixed elements held as given. A relaxation has settled once its forces are under 0.12 eV/Å and the next step promises under 0.03 eV, or once they are under 0.35 eV/Å and two steps have gained under 0.03 eV.", "check_against_measurements": {"summary": "This method failed its comparison with measurements on such contacts. Against published electron barriers of 13 contacts on GaN and AlN, it was 1.16 eV off (root mean square), though studies of n-type and p-type layers differ by more than that among themselves. Within one study, the difference between two contacts was 1.00 eV off, which is worse than the 0.42 eV of predicting none. AlGaN₂, BN, most compounds and interface energies are unchecked. That comparison came before the search was made to favour stoichiometric faces, and a rerun of most of its cases was still worse than predicting none. The calculated gaps of GaN and AlN are 3.15 and 5.61 eV, against a measured 3.43 (Liu et al., MRS Proceedings) and 6.02 (Physical Review B 82, 075208, 2010). So these values are this method's, and aren't known to be a real contact's.", "properties": {}}, "notes": ["across this face the ordered alloy is a stack of pure planes, and each face is tried with only three of its four endings, so which parent compound's layer the contact meets, and a surplus of up to a plane, needn't be a preference", "on this polar face the barrier is rough, as the potential's slope in the semiconductor's middle is followed in a straight line to the face", "every interface is clean and at 0 K; the search lets the outer 3 to 4 Å of each crystal mix, which for a reactive metal can take up most or all of the contact, as that may be only 11 Å thick", "the search is short and can miss the lowest arrangement, and the barriers have no image lowering or band bending", "the k-mesh is shifted to leave out the zone's centre, so states at a band's very edge aren't sampled; a negative barrier means that the Fermi level lies in the band, and its size is rough", "VASP supplied the band edges' small steps from the k-mesh to the true extrema, and the spin–orbit shift", "the two mixed elements' chemical potentials differ as the energies of formation of AlN and GaN do, or as nearly as the contact allows", "in choosing the cells, any more or less N than a stoichiometric face has was priced at whichever end of the semiconductor's range of chemical potentials favours it least", "AlGaN₂ is an ordered crystal, which stands for the alloy with equal parts", "the search could add or remove outer atoms, so the element that meets the contact needn't be the one that usually ends this face"], "electron_barrier_eV": 2.66, "hole_barrier_eV": 1.53, "hse06_band_gap_eV": 4.18, "interface_energy_J_per_m2": 1.98, "interface_energy_with_no_reservoir_J_per_m2": 2.25, "values_are": "means over the cells", "cells_without_a_result": 0, "barrier_standard_error_eV": 0.37, "barrier_standard_error_is": "from these cells' scatter", "chemical_potentials_against_the_elements_eV": {"Al": -2.6, "Ga": -0.65, "N": -0.65, "Pd": -0.42, "Ge": -0.42}, "cells": [{"contact_face": "(100)", "contact_strains_percent": [2.1, 0.1], "area_angstrom2": 68.5, "formula": "Al40Ga32Ge30N72Pd37", "electron_barrier_eV": 3.03, "hole_barrier_eV": 1.16, "interface_energy_J_per_m2": 2.09, "rough_electron_barrier_at_the_opposite_face_eV": 1.37, "k_mesh": [4, 4, 1], "largest_force_eV_per_angstrom": 0.086, "relaxation_settled": true, "thickest_mixed_layer_angstrom": 0.0, "contact_atoms": 67, "contact_atoms_over_3.6_angstrom_from_the_semiconductors": 49, "structure_from_the_learned_potential": {"lattice_angstrom": [[6.291, 0.0, 0.0], [0.0, 10.896, 0.0], [-2.281, 4.404, 39.387]], "species": ["Pd", "Pd", "Pd", "Pd", "Pd", "Pd", "Ge", "Ge", "Ge", "Ge", "Ge", "Ge", "Pd", "Pd", "Pd", "Pd", "Pd", "Pd", "Pd", "Al", "Al", "Al", "Al", "Al", "Al", "Al", "Al", "N", "N", "N", "N", "N", "N", "N", "N", "Ga", "Ga", "Ga", "Ga", "Ga", "Ga", "Ga", "Ga", "N", "N", "N", "N", "N", "N", "N", "N", "Al", "Al", "Al", "Al", "Al", "Al", "Al", "Al", "N", "N", "N", "N", "N", "N", "N", "N", "Ga", "Ga", "Ga", "Ga", "Ga", "Ga", "Ga", "Ga", "N", "N", "N", "N", "N", "N", "N", "N", "Al", "Al", "Al", "Al", "Al", "Al", "Al", "Al", "N", "N", "N", "N", "N", "N", "N", "N", "Ga", "Ga", "Ga", "Ga", "Ga", "Ga", "Ga", "Ga", "N", "N", "N", "N", "N", "N", "N", "N", "Al", "Al", "Al", "Al", "Al", "Al", "Al", "Al", "N", "N", "N", "N", "N", "N", "N", "N", "Ga", "Ga", "Ga", "Ga", "Ga", "Ga", "Ga", "Ga", "N", "N", "N", "N", "N", "N", "N", "N", "Al", "Al", "Al", "Al", "Al", "Al", "Al", "Al", "N", "N", "N", "N", "N", "N", "N", "N", "Ge", "Pd", "Ge", "Pd", "Pd", "Pd", "Pd", "Pd", "Ge", "Ge", "Ge", "Ge", "Pd", "Pd", "Pd", "Pd", "Pd", "Pd", "Ge", "Ge", "Ge", "Ge", "Ge", "Ge", "Pd", "Pd", "Pd", "Pd", "Pd", "Pd", "Ge", "Ge", "Ge", "Ge", "Ge", "Ge", "Pd", "Pd", "Pd", "Pd", "Pd", "Pd", "Ge", "Ge", "Ge", "Ge", "Ge", "Ge"], "cartesian_positions_angstrom": [[2.443, 7.394, -15.572], [0.063, 5.581, -15.607], [2.433, 3.77, -15.563], [0.071, 1.905, -15.557], [0.083, 9.238, -15.507], [2.502, 0.15, -15.444], [3.93, 5.583, -14.584], [3.939, 2.028, -14.5], [3.907, 9.155, -14.487], [0.363, 0.165, -13.604], [1.014, 7.346, -13.472], [1.07, 3.971, -13.416], [5.729, 5.645, -12.814], [5.66, 2.287, -12.794], [2.214, 1.596, -12.766], [2.187, 9.657, -12.709], [5.567, 9.003, -12.73], [3.385, 7.166, -12.702], [3.451, 4.073, -12.686], [3.093, 10.884, -10.542], [1.632, 8.192, -10.536], [3.195, 5.478, -10.515], [1.577, 2.708, -10.499], [6.287, 10.873, -10.529], [4.708, 2.748, -10.496], [4.686, 8.136, -10.465], [0.0, 5.458, -10.41], [4.698, 0.889, -10.009], [0.011, 9.058, -9.954], [1.594, 6.371, -9.956], [3.132, 3.64, -9.909], [1.538, 0.895, -9.906], [0.018, 3.626, -9.914], [3.16, 9.095, -9.864], [4.732, 6.354, -9.828], [4.709, 0.898, -7.962], [1.585, 6.362, -7.936], [1.563, 0.901, -7.919], [0.008, 3.627, -7.919], [6.294, 9.07, -7.932], [3.149, 9.085, -7.901], [3.141, 3.635, -7.915], [4.72, 6.355, -7.874], [6.277, -0.006, -7.3], [4.719, 2.713, -7.306], [1.572, 8.169, -7.282], [0.018, 5.444, -7.281], [1.574, 2.717, -7.282], [3.144, 0.009, -7.284], [4.724, 8.178, -7.267], [3.14, 5.446, -7.27], [6.299, 5.445, -5.373], [1.573, 8.171, -5.372], [-0.004, -0.002, -5.382], [1.574, 2.72, -5.374], [3.144, 5.446, -5.366], [4.722, 8.175, -5.366], [3.146, 10.9, -5.375], [4.72, 2.718, -5.385], [4.721, 6.354, -4.818], [0.002, 9.082, -4.815], [4.718, 0.906, -4.818], [-0.001, 3.627, -4.82], [1.574, 6.356, -4.812], [3.145, 9.082, -4.817], [1.569, 0.904, -4.82], [3.148, 3.627, -4.819], [4.718, 6.356, -2.846], [0.0, 9.08, -2.846], [4.718, 0.908, -2.846], [0.0, 3.632, -2.846], [1.573, 6.356, -2.846], [3.145, 9.08, -2.846], [1.573, 0.908, -2.846], [3.145, 3.632, -2.846], [6.291, 5.448, -2.178], [1.573, 8.172, -2.178], [0.0, 0.0, -2.178], [1.573, 2.724, -2.178], [3.145, 5.448, -2.178], [4.718, 8.172, -2.178], [3.145, 10.896, -2.178], [4.718, 2.724, -2.178], [6.291, 5.448, -0.286], [1.573, 8.172, -0.286], [0.0, 0.0, -0.286], [1.573, 2.724, -0.286], [3.145, 5.448, -0.286], [4.718, 8.172, -0.286], [3.145, 10.896, -0.286], [4.718, 2.724, -0.286], [4.718, 6.356, 0.286], [0.0, 9.08, 0.286], [4.718, 0.908, 0.286], [0.0, 3.632, 0.286], [1.573, 6.356, 0.286], [3.145, 9.08, 0.286], [1.573, 0.908, 0.286], [3.145, 3.632, 0.286], [4.718, 6.356, 2.252], [0.0, 9.08, 2.252], [4.718, 0.908, 2.252], [0.0, 3.632, 2.252], [1.573, 6.356, 2.252], [3.145, 9.08, 2.252], [1.573, 0.908, 2.252], [3.145, 3.632, 2.252], [6.291, 5.448, 2.919], [1.573, 8.172, 2.919], [0.0, 0.0, 2.919], [1.573, 2.724, 2.919], [3.145, 5.448, 2.919], [4.718, 8.172, 2.919], [3.145, 10.896, 2.919], [4.718, 2.724, 2.919], [6.292, 5.45, 4.816], [1.576, 8.172, 4.815], [-0.0, -0.001, 4.816], [1.574, 2.724, 4.817], [3.147, 5.447, 4.816], [4.719, 8.173, 4.816], [3.144, 10.897, 4.816], [4.721, 2.727, 4.816], [4.717, 6.356, 5.386], [0.003, 9.076, 5.385], [4.716, 0.909, 5.38], [0.002, 3.636, 5.386], [1.575, 6.355, 5.387], [3.146, 9.081, 5.385], [1.569, 0.908, 5.386], [3.146, 3.631, 5.386], [4.712, 0.908, 7.341], [1.579, 6.359, 7.352], [4.712, 6.359, 7.354], [3.154, 9.086, 7.354], [0.012, 3.642, 7.356], [3.148, 3.625, 7.356], [0.003, 9.065, 7.354], [1.558, 0.916, 7.358], [6.273, 10.884, 7.997], [3.136, 0.013, 8.002], [4.733, 2.722, 8.001], [1.574, 2.73, 8.015], [4.717, 8.169, 8.009], [0.0, 5.465, 8.011], [1.587, 8.171, 8.016], [3.142, 5.441, 8.016], [6.287, 10.854, 9.89], [4.746, 2.754, 9.897], [3.095, 0.004, 9.9], [6.265, 5.464, 9.909], [1.607, 8.203, 9.919], [3.17, 5.412, 9.918], [4.718, 8.168, 9.926], [1.578, 2.73, 9.939], [1.522, 0.908, 10.404], [0.019, 3.667, 10.436], [0.016, 9.046, 10.433], [3.172, 9.112, 10.439], [3.17, 3.602, 10.44], [4.694, 6.357, 10.461], [4.7, 0.91, 10.459], [1.589, 6.357, 10.482], [4.63, 0.919, 12.376], [0.843, 0.912, 12.45], [1.633, 6.354, 12.413], [0.143, 8.424, 12.519], [3.657, 9.462, 12.53], [0.145, 4.279, 12.527], [3.649, 3.28, 12.539], [4.198, 6.359, 12.588], [1.603, 9.931, 13.677], [1.606, 2.78, 13.691], [4.783, 8.132, 14.281], [4.787, 4.596, 14.285], [0.877, 8.119, 15.295], [0.879, 4.598, 15.297], [3.388, 6.364, 15.339], [1.008, 0.907, 15.321], [3.384, 9.901, 15.398], [3.39, 2.818, 15.4], [5.777, 10.043, 16.266], [5.78, 2.672, 16.267], [5.796, 6.36, 16.406], [2.625, 8.145, 17.078], [2.748, 0.91, 17.042], [2.627, 4.576, 17.076], [0.196, 8.234, 18.12], [0.243, 0.916, 18.12], [0.2, 4.484, 18.117], [4.1, 9.971, 18.167], [4.099, 2.751, 18.17], [4.075, 6.36, 18.188], [1.65, 10.003, 19.186], [1.664, 2.717, 19.182], [1.603, 6.353, 19.203], [4.787, 8.168, 19.949], [4.799, 0.92, 19.923], [4.796, 4.537, 19.946], [0.944, 8.166, 20.979], [0.949, 0.933, 20.982], [0.944, 4.526, 20.99], [3.352, 10.002, 20.982], [3.354, 2.734, 21.016], [3.344, 6.34, 21.004], [5.814, 9.991, 22.028], [5.799, 2.742, 22.076], [5.812, 6.335, 22.061], [2.671, 8.156, 22.795], [2.673, 0.925, 22.803], [2.625, 4.525, 22.83]]}, "structure_relaxed_in_r2scan": {"lattice_angstrom": [[6.291, 0.0, 0.0], [0.0, 10.896, 0.0], [-2.296, 4.383, 39.406]], "species": ["Pd", "Pd", "Pd", "Pd", "Pd", "Pd", "Ge", "Ge", "Ge", "Ge", "Ge", "Ge", "Pd", "Pd", "Pd", "Pd", "Pd", "Pd", "Pd", "Al", "Al", "Al", "Al", "Al", "Al", "Al", "Al", "N", "N", "N", "N", "N", "N", "N", "N", "Ga", "Ga", "Ga", "Ga", "Ga", "Ga", "Ga", "Ga", "N", "N", "N", "N", "N", "N", "N", "N", "Al", "Al", "Al", "Al", "Al", "Al", "Al", "Al", "N", "N", "N", "N", "N", "N", "N", "N", "Ga", "Ga", "Ga", "Ga", "Ga", "Ga", "Ga", "Ga", "N", "N", "N", "N", "N", "N", "N", "N", "Al", "Al", "Al", "Al", "Al", "Al", "Al", "Al", "N", "N", "N", "N", "N", "N", "N", "N", "Ga", "Ga", "Ga", "Ga", "Ga", "Ga", "Ga", "Ga", "N", "N", "N", "N", "N", "N", "N", "N", "Al", "Al", "Al", "Al", "Al", "Al", "Al", "Al", "N", "N", "N", "N", "N", "N", "N", "N", "Ga", "Ga", "Ga", "Ga", "Ga", "Ga", "Ga", "Ga", "N", "N", "N", "N", "N", "N", "N", "N", "Al", "Al", "Al", "Al", "Al", "Al", "Al", "Al", "N", "N", "N", "N", "N", "N", "N", "N", "Ge", "Pd", "Ge", "Pd", "Pd", "Pd", "Pd", "Pd", "Ge", "Ge", "Ge", "Ge", "Pd", "Pd", "Pd", "Pd", "Pd", "Pd", "Ge", "Ge", "Ge", "Ge", "Ge", "Ge", "Pd", "Pd", "Pd", "Pd", "Pd", "Pd", "Ge", "Ge", "Ge", "Ge", "Ge", "Ge", "Pd", "Pd", "Pd", "Pd", "Pd", "Pd", "Ge", "Ge", "Ge", "Ge", "Ge", "Ge"], "cartesian_positions_angstrom": [[2.498, 7.46, -15.58], [0.11, 5.616, -15.62], [2.474, 3.767, -15.576], [0.089, 1.906, -15.568], [0.108, 9.287, -15.513], [2.546, 0.168, -15.426], [3.927, 5.61, -14.583], [3.983, 2.039, -14.49], [3.962, 9.196, -14.45], [0.405, 0.204, -13.621], [1.025, 7.362, -13.554], [1.095, 4.011, -13.5], [5.77, 5.662, -12.852], [5.707, 2.329, -12.809], [2.214, 1.677, -12.811], [2.201, 9.679, -12.716], [5.64, 9.032, -12.722], [3.398, 7.19, -12.692], [3.471, 4.128, -12.658], [3.078, 10.87, -10.535], [1.619, 8.191, -10.537], [3.194, 5.485, -10.512], [1.562, 2.69, -10.51], [6.267, 10.856, -10.506], [4.7, 2.743, -10.529], [4.68, 8.125, -10.49], [-0.006, 5.448, -10.445], [4.678, 0.884, -9.995], [0.001, 9.046, -9.928], [1.587, 6.366, -9.948], [3.12, 3.634, -9.916], [1.524, 0.879, -9.901], [0.008, 3.622, -9.912], [3.158, 9.086, -9.857], [4.735, 6.349, -9.822], [4.699, 0.896, -7.973], [1.579, 6.358, -7.951], [1.556, 0.895, -7.927], [0.002, 3.623, -7.938], [6.284, 9.062, -7.935], [3.143, 9.08, -7.908], [3.135, 3.632, -7.934], [4.72, 6.351, -7.884], [6.267, -0.01, -7.297], [4.713, 2.711, -7.305], [1.566, 8.165, -7.277], [0.015, 5.439, -7.277], [1.569, 2.712, -7.283], [3.137, 0.005, -7.28], [4.716, 8.173, -7.259], [3.136, 5.442, -7.272], [6.296, 5.443, -5.376], [1.569, 8.169, -5.375], [-0.01, -0.003, -5.385], [1.57, 2.719, -5.38], [3.14, 5.444, -5.373], [4.717, 8.173, -5.366], [3.142, 10.898, -5.378], [4.715, 2.718, -5.39], [4.718, 6.352, -4.817], [-0.001, 9.082, -4.814], [4.714, 0.908, -4.817], [-0.004, 3.627, -4.82], [1.572, 6.356, -4.81], [3.141, 9.082, -4.815], [1.565, 0.905, -4.82], [3.144, 3.627, -4.819], [4.718, 6.356, -2.846], [0.0, 9.08, -2.846], [4.718, 0.908, -2.846], [0.0, 3.632, -2.846], [1.573, 6.356, -2.846], [3.145, 9.08, -2.846], [1.573, 0.908, -2.846], [3.145, 3.632, -2.846], [6.291, 5.448, -2.178], [1.573, 8.172, -2.178], [0.0, 0.0, -2.178], [1.573, 2.724, -2.178], [3.145, 5.448, -2.178], [4.718, 8.172, -2.178], [3.145, 10.896, -2.178], [4.718, 2.724, -2.178], [6.291, 5.448, -0.286], [1.573, 8.172, -0.286], [0.0, 0.0, -0.286], [1.573, 2.724, -0.286], [3.145, 5.448, -0.286], [4.718, 8.172, -0.286], [3.145, 10.896, -0.286], [4.718, 2.724, -0.286], [4.718, 6.356, 0.286], [0.0, 9.08, 0.286], [4.718, 0.908, 0.286], [0.0, 3.632, 0.286], [1.573, 6.356, 0.286], [3.145, 9.08, 0.286], [1.573, 0.908, 0.286], [3.145, 3.632, 0.286], [4.718, 6.356, 2.252], [0.0, 9.08, 2.252], [4.718, 0.908, 2.252], [0.0, 3.632, 2.252], [1.573, 6.356, 2.252], [3.145, 9.08, 2.252], [1.573, 0.908, 2.252], [3.145, 3.632, 2.252], [6.291, 5.448, 2.919], [1.573, 8.172, 2.919], [0.0, 0.0, 2.919], [1.573, 2.724, 2.919], [3.145, 5.448, 2.919], [4.718, 8.172, 2.919], [3.145, 10.896, 2.919], [4.718, 2.724, 2.919], [6.293, 5.449, 4.817], [1.576, 8.173, 4.816], [0.001, -0.001, 4.817], [1.574, 2.725, 4.818], [3.148, 5.447, 4.816], [4.72, 8.172, 4.817], [3.144, 10.898, 4.817], [4.721, 2.727, 4.817], [4.719, 6.356, 5.382], [0.004, 9.078, 5.382], [4.718, 0.91, 5.376], [0.003, 3.636, 5.384], [1.577, 6.357, 5.383], [3.147, 9.082, 5.382], [1.571, 0.91, 5.384], [3.148, 3.633, 5.384], [4.716, 0.907, 7.338], [1.583, 6.358, 7.347], [4.717, 6.358, 7.348], [3.155, 9.084, 7.349], [0.014, 3.64, 7.353], [3.15, 3.625, 7.353], [0.004, 9.066, 7.35], [1.563, 0.914, 7.356], [6.278, 10.884, 7.991], [3.143, 0.008, 7.995], [4.734, 2.72, 7.996], [1.578, 2.729, 8.008], [4.72, 8.167, 8.0], [0.007, 5.463, 8.004], [1.588, 8.169, 8.008], [3.147, 5.442, 8.011], [6.294, 10.852, 9.885], [4.745, 2.751, 9.891], [3.102, -0.002, 9.893], [6.266, 5.458, 9.9], [1.607, 8.202, 9.91], [3.179, 5.411, 9.912], [4.722, 8.163, 9.913], [1.579, 2.727, 9.93], [1.533, 0.904, 10.395], [0.015, 3.664, 10.429], [0.014, 9.043, 10.425], [3.174, 9.104, 10.432], [3.171, 3.605, 10.438], [4.706, 6.356, 10.457], [4.709, 0.908, 10.459], [1.595, 6.356, 10.483], [4.63, 0.917, 12.369], [0.937, 0.922, 12.452], [1.594, 6.349, 12.4], [0.131, 8.501, 12.515], [3.595, 9.389, 12.531], [0.132, 4.197, 12.519], [3.588, 3.342, 12.542], [4.221, 6.36, 12.588], [1.584, 9.949, 13.749], [1.586, 2.772, 13.782], [4.782, 8.148, 14.29], [4.79, 4.58, 14.283], [0.846, 8.099, 15.299], [0.845, 4.64, 15.297], [3.351, 6.36, 15.319], [1.037, 0.906, 15.358], [3.38, 9.889, 15.406], [3.381, 2.859, 15.421], [5.77, 10.058, 16.264], [5.775, 2.664, 16.257], [5.743, 6.372, 16.387], [2.615, 8.131, 17.075], [2.781, 0.917, 17.063], [2.603, 4.602, 17.09], [0.2, 8.202, 18.136], [0.26, 0.907, 18.144], [0.195, 4.533, 18.121], [4.121, 9.951, 18.177], [4.124, 2.776, 18.175], [4.09, 6.374, 18.208], [1.666, 9.993, 19.214], [1.67, 2.733, 19.192], [1.634, 6.362, 19.225], [4.803, 8.18, 19.968], [4.808, 0.924, 19.902], [4.81, 4.536, 19.964], [0.967, 8.169, 21.017], [0.956, 0.936, 21.014], [0.957, 4.537, 21.016], [3.377, 10.026, 21.014], [3.361, 2.706, 21.027], [3.365, 6.35, 21.035], [5.845, 9.995, 22.056], [5.817, 2.761, 22.097], [5.828, 6.335, 22.084], [2.694, 8.16, 22.836], [2.689, 0.948, 22.84], [2.642, 4.519, 22.824]]}}, {"contact_face": "(010)", "contact_strains_percent": [0.1, -5.7], "area_angstrom2": 34.3, "formula": "Al20Ga16Ge13N36Pd15", "electron_barrier_eV": 2.29, "hole_barrier_eV": 1.9, "interface_energy_J_per_m2": 1.86, "rough_electron_barrier_at_the_opposite_face_eV": 1.32, "k_mesh": [6, 4, 1], "largest_force_eV_per_angstrom": 0.099, "relaxation_settled": true, "thickest_mixed_layer_angstrom": 0.0, "contact_atoms": 28, "contact_atoms_over_3.6_angstrom_from_the_semiconductors": 20, "structure_from_the_learned_potential": {"lattice_angstrom": [[4.718, 2.724, 0.0], [-3.145, 5.448, 0.0], [-2.595, 1.996, 36.327]], "species": ["Pd", "Pd", "Ge", "Ge", "Pd", "Ge", "Pd", "Pd", "Al", "Al", "Al", "Al", "N", "N", "N", "N", "Ga", "Ga", "Ga", "Ga", "N", "N", "N", "N", "Al", "Al", "Al", "Al", "N", "N", "N", "N", "Ga", "Ga", "Ga", "Ga", "N", "N", "N", "N", "Al", "Al", "Al", "Al", "N", "N", "N", "N", "Ga", "Ga", "Ga", "Ga", "N", "N", "N", "N", "Al", "Al", "Al", "Al", "N", "N", "N", "N", "Ga", "Ga", "Ga", "Ga", "N", "N", "N", "N", "Al", "Al", "Al", "Al", "N", "N", "N", "N", "Ge", "Ge", "Pd", "Pd", "Pd", "Pd", "Ge", "Ge", "Pd", "Pd", "Ge", "Ge", "Pd", "Pd", "Ge", "Ge", "Pd", "Pd", "Ge", "Ge"], "cartesian_positions_angstrom": [[2.894, 5.033, -14.766], [0.931, 2.998, -14.688], [-1.091, 4.642, -14.637], [3.365, 2.455, -14.638], [1.882, 7.093, -12.934], [1.068, 4.785, -12.928], [-0.903, 6.369, -12.804], [3.155, 3.587, -12.385], [-3.129, 5.44, -10.517], [-0.007, 5.465, -10.503], [1.604, 2.721, -10.493], [3.132, 5.437, -10.457], [-0.0, 3.623, -9.981], [1.568, 0.913, -9.916], [1.577, 6.352, -9.908], [3.16, 3.635, -9.863], [1.572, 6.356, -7.913], [0.001, 3.63, -7.939], [-1.576, 6.355, -7.914], [3.151, 3.63, -7.873], [1.564, 2.724, -7.288], [-1.568, 2.731, -7.286], [-0.001, 5.441, -7.297], [-3.139, 5.442, -7.275], [-1.57, 2.727, -5.369], [0.002, 5.445, -5.376], [0.004, -0.003, -5.364], [1.57, 2.723, -5.369], [1.572, 6.353, -4.821], [-1.57, 6.355, -4.821], [3.145, 3.631, -4.824], [0.0, 3.632, -4.819], [1.573, 6.356, -2.846], [-1.573, 6.356, -2.846], [3.145, 3.632, -2.846], [0.0, 3.632, -2.846], [-1.573, 2.724, -2.178], [0.0, 5.448, -2.178], [0.0, 0.0, -2.178], [1.573, 2.724, -2.178], [-1.573, 2.724, -0.286], [0.0, 5.448, -0.286], [0.0, 0.0, -0.286], [1.573, 2.724, -0.286], [1.573, 6.356, 0.286], [-1.573, 6.356, 0.286], [3.145, 3.632, 0.286], [0.0, 3.632, 0.286], [1.573, 6.356, 2.252], [-1.573, 6.356, 2.252], [3.145, 3.632, 2.252], [0.0, 3.632, 2.252], [-1.573, 2.724, 2.919], [0.0, 5.448, 2.919], [0.0, 0.0, 2.919], [1.573, 2.724, 2.919], [-1.571, 2.724, 4.815], [0.001, 5.448, 4.808], [0.0, 0.0, 4.808], [1.574, 2.725, 4.815], [1.569, 6.358, 5.388], [-1.572, 6.351, 5.388], [3.15, 3.63, 5.39], [0.0, 3.636, 5.391], [-1.57, 6.349, 7.346], [1.568, 6.363, 7.346], [3.151, 3.627, 7.352], [-0.003, 3.64, 7.352], [3.134, 5.451, 7.987], [1.568, 2.714, 7.987], [-3.133, 5.447, 8.047], [0.004, 5.461, 8.047], [1.566, 2.766, 9.87], [-1.54, 2.698, 9.87], [4.694, 2.747, 9.944], [0.007, 5.415, 9.945], [-0.013, 3.621, 10.412], [3.13, 3.626, 10.412], [-1.554, 6.365, 10.529], [1.589, 6.369, 10.528], [1.983, 6.197, 12.39], [1.64, 1.343, 12.392], [2.411, 3.73, 12.556], [-0.283, 2.949, 12.558], [-1.662, 5.005, 14.155], [0.359, 6.951, 14.158], [-0.556, 1.204, 14.286], [0.769, 4.364, 14.286], [2.364, 3.638, 16.145], [-0.384, 2.953, 16.14], [1.937, 6.299, 16.086], [1.71, 1.253, 16.076], [-1.635, 4.992, 17.964], [0.36, 6.996, 17.977], [-0.546, 1.217, 17.988], [0.757, 4.385, 17.971], [2.353, 3.686, 19.803], [-0.366, 2.956, 19.882], [1.961, 6.293, 19.839], [1.679, 1.288, 19.803]]}, "structure_relaxed_in_r2scan": {"lattice_angstrom": [[4.718, 2.724, 0.0], [-3.145, 5.448, 0.0], [-2.683, 1.974, 36.324]], "species": ["Pd", "Pd", "Ge", "Ge", "Pd", "Ge", "Pd", "Pd", "Al", "Al", "Al", "Al", "N", "N", "N", "N", "Ga", "Ga", "Ga", "Ga", "N", "N", "N", "N", "Al", "Al", "Al", "Al", "N", "N", "N", "N", "Ga", "Ga", "Ga", "Ga", "N", "N", "N", "N", "Al", "Al", "Al", "Al", "N", "N", "N", "N", "Ga", "Ga", "Ga", "Ga", "N", "N", "N", "N", "Al", "Al", "Al", "Al", "N", "N", "N", "N", "Ga", "Ga", "Ga", "Ga", "N", "N", "N", "N", "Al", "Al", "Al", "Al", "N", "N", "N", "N", "Ge", "Ge", "Pd", "Pd", "Pd", "Pd", "Ge", "Ge", "Pd", "Pd", "Ge", "Ge", "Pd", "Pd", "Ge", "Ge", "Pd", "Pd", "Ge", "Ge"], "cartesian_positions_angstrom": [[3.021, 5.089, -14.782], [1.068, 3.029, -14.732], [-0.958, 4.673, -14.698], [3.502, 2.492, -14.706], [2.004, 7.139, -12.97], [1.156, 4.834, -12.946], [-0.79, 6.402, -12.872], [3.159, 3.566, -12.448], [-3.163, 5.438, -10.535], [-0.022, 5.459, -10.521], [1.604, 2.73, -10.519], [3.115, 5.418, -10.493], [-0.017, 3.619, -9.979], [1.548, 0.911, -9.929], [1.559, 6.346, -9.907], [3.146, 3.628, -9.827], [1.566, 6.356, -7.939], [-0.01, 3.627, -7.968], [-1.586, 6.356, -7.944], [3.143, 3.63, -7.885], [1.553, 2.721, -7.281], [-1.576, 2.734, -7.276], [-0.01, 5.441, -7.298], [-3.144, 5.441, -7.267], [-1.576, 2.728, -5.378], [-0.006, 5.444, -5.388], [-0.001, -0.004, -5.373], [1.562, 2.722, -5.378], [1.565, 6.352, -4.813], [-1.575, 6.354, -4.813], [3.139, 3.631, -4.818], [-0.005, 3.633, -4.811], [1.573, 6.356, -2.846], [-1.573, 6.356, -2.846], [3.145, 3.632, -2.846], [0.0, 3.632, -2.846], [-1.573, 2.724, -2.178], [0.0, 5.448, -2.178], [0.0, 0.0, -2.178], [1.573, 2.724, -2.178], [-1.573, 2.724, -0.286], [0.0, 5.448, -0.286], [0.0, 0.0, -0.286], [1.573, 2.724, -0.286], [1.573, 6.356, 0.286], [-1.573, 6.356, 0.286], [3.145, 3.632, 0.286], [0.0, 3.632, 0.286], [1.573, 6.356, 2.252], [-1.573, 6.356, 2.252], [3.145, 3.632, 2.252], [0.0, 3.632, 2.252], [-1.573, 2.724, 2.919], [0.0, 5.448, 2.919], [0.0, 0.0, 2.919], [1.573, 2.724, 2.919], [-1.574, 2.722, 4.82], [-0.003, 5.445, 4.811], [-0.003, -0.004, 4.811], [1.571, 2.721, 4.82], [1.565, 6.355, 5.385], [-1.576, 6.347, 5.384], [3.147, 3.626, 5.386], [-0.003, 3.634, 5.387], [-1.573, 6.341, 7.346], [1.562, 6.358, 7.346], [3.149, 3.619, 7.354], [-0.008, 3.637, 7.355], [3.128, 5.444, 7.977], [1.564, 2.707, 7.974], [-3.135, 5.439, 8.04], [0.001, 5.457, 8.04], [1.556, 2.752, 9.862], [-1.553, 2.689, 9.866], [4.686, 2.736, 9.947], [-0.0, 5.407, 9.947], [-0.022, 3.608, 10.384], [3.117, 3.616, 10.388], [-1.562, 6.36, 10.525], [1.585, 6.357, 10.53], [2.007, 6.188, 12.397], [1.648, 1.361, 12.389], [2.422, 3.73, 12.531], [-0.27, 2.951, 12.531], [-1.648, 5.013, 14.137], [0.371, 6.972, 14.152], [-0.536, 1.218, 14.274], [0.777, 4.388, 14.262], [2.381, 3.659, 16.11], [-0.366, 2.971, 16.128], [1.96, 6.302, 16.046], [1.71, 1.276, 16.046], [-1.617, 5.012, 17.92], [0.386, 6.996, 17.907], [-0.538, 1.223, 17.947], [0.78, 4.403, 17.943], [2.375, 3.682, 19.739], [-0.355, 2.964, 19.829], [1.974, 6.305, 19.798], [1.719, 1.296, 19.756]]}}], "notes_on_the_results": {"notes": ["the search could add or remove atoms at the chemical potentials given, as if from a reservoir, and the interface energy includes what that gained; had the two crystals been their only source, with pure elements left over or the alloy's proportions shifted, the same cells would give 2.25 J/m², or less if those elements reacted in turn"]}, "run_times": ["structure search with the learned potential PET-MAD, 2 runs (100 to 211 atoms): 618 to 1,058 s each on 16 vCPUs (AMD EPYC).", "r²SCAN relaxation in our DFT code, 2 runs (100 to 211 atoms): 312 to 378 s each on 16 vCPUs (Intel Xeon).", "r²SCAN single point in our DFT code (211 atoms): 3,886 s on 16 vCPUs (Intel Xeon).", "r²SCAN single point in our DFT code (100 atoms): 221 s on 16 vCPUs (Intel Xeon)."]}